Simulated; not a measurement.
{"formula": "Fr2VI5", "space_group": "Fmm2", "property": "refractive index and optical absorption", "method": {"name": "r²SCAN+U+rVV10 by independent particles, moved to HSE06's gap, without excitons, local fields, phonons or spin–orbit coupling", "program": "dft", "known_error": "We have no test on magnets, and in our tests on 54 other crystals with direct gaps over 1.2 eV, it missed the refractive index measured below the gap by 3% on average."}, "notes": ["In a magnet one shift for all transitions is crude, and those within an ion's own shell, which colour many such crystals, are missing. If p, d or f levels of I form a band edge, spin–orbit coupling mixes them, which can brighten a weak or forbidden transition, though not one that parity forbids, and can shrink the spread between polarisations.", "Spin–orbit coupling, which is left out, narrows the band gap by an estimated 0.10 eV, and may move the onsets by as much.", "HSE06 can hold up moments and open a false gap in a compound that is really a metal, as many with one d electron or a mixed valence are.", "The onsets share the error of HSE06's gap. In our tests on 44 magnetic insulators of 3d metals, HSE06 missed the measured gap, mostly an edge of absorption, by 0.7 eV on average, and was usually too wide.", "The remaining notes are on the crystal's structure and ground state.", "Nearly all the compounds of Fr from which the hull is built are copies of like elements' compounds, so a missing competing phase is likelier than usual.", "In our tests on five chlorides and bromides, the gap in r²SCAN with a U was up to 1.5 eV too narrow.", "With spin–orbit coupling a gap in r²SCAN+U+rVV10 is usually too narrow, so it needn't be nearer the real one than the gap without.", "r²SCAN+U+rVV10 can choose the wrong magnetic order, or give one to a crystal that really has none."], "caution": "Some of these results are doubtful; see the notes after them.", "structure": {"cell": {"a": 11.798, "b": 12.117, "c": 10.809}, "sites": [["Fr", "8b", 0.25, 0.25, 0], ["V", "4a", 0, 0, 0.2069], ["I", "4a", 0, 0, 0.9672], ["I", "8c", 0, 0.2292, 0.2414], ["I", "8d", 0.2229, 0, 0.2644]], "relaxed_in": "r²SCAN+U+rVV10 (U = 1 eV on V)", "starting_structure": "a guess, made by putting other elements into another crystal's structure, with its cell estimated from like compounds, by learned potentials and a fit to DFT's volumes"}, "values": {"refractive_index_at_long_wavelengths": 1.94, "electronic_permittivity": 3.78, "refractive_index_at_589_nm": 2.11, "refractive_index_at_589_nm_by_polarisation": {"along a": 2.17, "along b": 2.06, "along c": 2.09}, "birefringence_at_long_wavelengths": 0.072, "birefringence_at_589_nm": 0.107, "abbe_number": null, "onset_of_direct_absorption_at_1_per_μm_eV": 2.29, "onset_above_band_gap_eV": 0.31, "onset_of_direct_absorption_at_10_per_μm_eV": 2.84, "direct_absorption_at_589_nm_per_μm": 0.08, "efficiency_of_an_ideal_solar_cell_0.5_μm_thick_by_direct_absorption_percent": 14.9}, "ground_state": {"method": "r²SCAN+U+rVV10", "program": "dft", "energy_above_hull_meV_per_atom": 65, "magnetic_order": "antiferromagnetic"}, "notes_on_the_results": {"notes": ["Every transition is moved up by 0.89 eV, which makes the least direct gap 2.00 eV, as in HSE06. That is also its band gap, to within 0.02 eV.", "The transition across r²SCAN+U+rVV10's least direct gap is forbidden or nearly so: its Kane energy 2|p|²/m is under 0.01 eV. The first transition at that point whose mean Kane energy is 1 eV or more lies 2.79 eV higher.", "Some polarisation reaches 1 per μm at 2.26 eV, and at 2.52 eV all of them do, a spread of 0.26 eV. By axis, it is first reached at 2.26 eV along a, 2.32 eV along b and 2.40 eV along c. In between, the strongest absorption falls back to 1.9 per μm, at 2.36 eV.", "Up to 9 eV, the mean ε₂, smoothed by 0.1 eV, has peaks of 1.8 at 3.0 eV, 1.4 at 4.0 eV, 2.3 at 5.1 eV and 5.2 at 8.6 eV.", "Light of 589 nm lies above the direct gap, so the index there is the real part of a complex one, which we haven't tested and which can change fast with the wavelength. The mean index rises by 0.0768 from 656 to 486 nm, for an Abbe number of 14.4, which doesn't count, since the crystal absorbs at or near those wavelengths.", "Sunlight (AM1.5G) offers 14.9 mA/cm² above the band gap of 1.98 eV, of which a film 500 nm thick on a mirror, with no reflection at its front, absorbs 9.7. With only the radiative loss of a perfect absorber with that gap, a film's efficiency would be 14.9%.", "The remaining notes are on the crystal's structure and ground state.", "The ground state's band edges weren't searched for again with spin–orbit coupling, so its gap with that may be too wide."]}, "run_times": {"this_property": ["HSE06 single point with band energies (16 atoms, 4 k-points, bands at 3 k-points, spin-polarised): 40 s on 32 vCPUs (Intel Xeon).", "r²SCAN+U+rVV10 single point with independent-particle optics, 2 runs (16 atoms, 64 k-points, spin-polarised): 4.0 min (1 k-point for the optics, 41 empty bands) and 37 min (135 empty bands, k·p interpolation between the k-points) on 16 vCPUs.", "Together these used 11 vCPU-hours."]}}